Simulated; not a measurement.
{"formula": "RuAl", "space_group": "Pm-3m", "property": "phonon spectrum", "method": {"name": "harmonic phonons by finite displacements in r²SCAN", "program": "The DFT code for the forces and phonopy 4.13 for the interpolation, with our own scripts for the force constants and sums", "known_error": "In our tests on crystals that r²SCAN makes metals without moments, the entropy at 298 K was typically 2% from the measured one and at worst 13% too low (13 crystals), the highest optical frequency at Γ, without any longitudinal shift, typically 4% and at worst 14% (14), and the zone's boundary wasn't tested."}, "notes": ["The force constants are from frozen waves at 10 distinct wavevectors, on a superlattice that is at least 11 Å across.", "The electrons are smeared by 0.15 eV, which weakens any anomaly that comes from the Fermi surface.", "The sums over the modes are given whether or not the crystal survives to each temperature, and leave out anharmonicity, thermal expansion and the electrons' part.", "The k-points can move a metal's low modes far: in our tests a denser mesh raised one by half in one metal, and made a large imaginary one real in another.", "An instability that the Fermi surface causes between the calculated wavevectors could be missed, as could a weak one to a uniform strain.", "The Debye temperature is that of a Debye spectrum with the same mean frequency, and can lie far from the usual one, which rests on the sound waves.", "The dispersion's lines are in the reciprocal axes of the conventional cell, and run from Γ up to the wave that doubles the primitive cell. A point with * is interpolated, which is least sure for the lowest branches, and can make a real mode imaginary."], "values": {"has_imaginary_modes": false, "highest_frequency_cm-1": 359, "optical_frequencies_at_gamma_cm-1": [323, 323, 323], "frequencies_at_zone_boundary_cm-1": {"M": [110, 110, 195, 285, 359, 359], "X": [165, 165, 219, 295, 295, 337], "R": [192, 192, 192, 343, 343, 343]}, "dispersion_cm-1": {"(ζ, 0, 0)": {"ζ = 0": [0, 0, 0, 323, 323, 323], "ζ = 1/8*": [57, 57, 83, 320, 320, 321], "ζ = 1/4": [109, 109, 155, 312, 312, 322], "ζ = 3/8*": [149, 149, 203, 301, 301, 331], "ζ = 1/2": [165, 165, 219, 295, 295, 337]}, "(ζ, ζ, 0)": {"ζ = 0": [0, 0, 0, 323, 323, 323], "ζ = 1/8*": [57, 78, 125, 316, 318, 324], "ζ = 1/4": [98, 141, 187, 304, 318, 335], "ζ = 3/8*": [111, 151, 182, 291, 347, 351], "ζ = 1/2": [110, 110, 195, 285, 359, 359]}, "(ζ, ζ, ζ)": {"ζ = 0": [0, 0, 0, 323, 323, 323], "ζ = 1/8*": [81, 81, 148, 311, 322, 322], "ζ = 1/4": [144, 144, 180, 321, 328, 328], "ζ = 3/8*": [168, 182, 182, 338, 338, 343], "ζ = 1/2": [192, 192, 192, 343, 343, 343]}}, "density_of_states": {"bin_width_cm-1": 20, "percent_of_modes": [0, 0, 0, 1, 2, 4, 8, 11, 12, 11, 1, 0, 0, 0, 5, 15, 15, 15]}, "mean_frequency_cm-1": 239, "mean_frequency_by_element_cm-1": {"Ru": 176, "Al": 302}, "debye_temperature_of_the_mean_frequency_K": 459, "widest_gap_cm-1": 66, "branch_groups": [{"branches": 3, "range_cm-1": [0, 219], "kinetic_energy_percent": {"Ru": 88, "Al": 12}}, {"branches": 3, "range_cm-1": [285, 359], "kinetic_energy_percent": {"Al": 88, "Ru": 12}}], "zero_point_energy_meV_per_atom": 44.5, "vibrational_free_energy_meV_per_atom": {"50 K": 44, "100 K": 43, "200 K": 31, "298 K": 9, "600 K": -97, "1000 K": -296}, "vibrational_entropy_J_per_K_mol_atoms": {"50 K": 1.2, "100 K": 5.9, "200 K": 16.6, "298 K": 24.9, "600 K": 41.3, "1000 K": 53.8}, "isochoric_heat_capacity_J_per_K_mol_atoms": {"50 K": 3.4, "100 K": 11.0, "200 K": 19.3, "298 K": 22.1, "600 K": 24.2, "1000 K": 24.7}, "isochoric_specific_heat_at_298_K_J_per_g_K": 0.345, "mean_on_site_force_constant_N_per_m": {"Ru": 211, "Al": 152}, "rms_displacement_along_one_axis_at_298_K_Å": {"Ru": 0.059, "Al": 0.07}, "rms_displacement_along_one_axis_at_0_K_Å": {"Ru": 0.033, "Al": 0.048}}, "structure": {"cell": {"a": 2.982}, "sites": [["Ru", "1a", 0, 0, 0], ["Al", "1b", 0.5, 0.5, 0.5]], "relaxed_in": "r²SCAN", "starting_structure": "a measured one from the Crystallography Open Database"}, "ground_state": {"method": "r²SCAN", "program": "dft", "energy_above_hull_meV_per_atom": 0, "magnetic_order": "none"}, "notes_on_the_results": {"notes": ["The zone's boundary is listed only where a wave doubles the cell. The softest mode there has 75% of its kinetic energy on Ru and 25% on Al. Al moves furthest."]}, "run_times": {"this_property": ["r²SCAN single point (2 atoms, 8,192 k-points): 4 s on 4 vCPUs (Intel Xeon).", "r²SCAN single point, 11 runs: from 17 s (2 atoms, 8,192 k-points) to 77 s (8 atoms, 2,048 k-points) on 16 vCPUs (AMD EPYC), summing to 8.9 min.", "phonopy, phonon spectrum and thermal properties from given force constants (2 atoms): 1 s on 4 vCPUs (AMD EPYC).", "phonopy, phonon density of states from given force constants (2 atoms): 2 s on 4 vCPUs (AMD EPYC).", "phonopy, phonon dispersion from given force constants (2 atoms): 2 s on 4 vCPUs (AMD EPYC).", "Together these used 2.4 vCPU-hours."]}}